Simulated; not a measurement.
{"formula": "IrSb3", "space_group": "Im-3", "property": "relaxed structure and ground state", "method": {"name": "r²SCAN", "program": "dft", "spin_orbit_shift_from": {"band gap": "r²SCAN+SOC", "formation energy": "r²SCAN+SOC"}, "in_general": "The crystal is relaxed with density functional theory in a plane-wave PAW code, using r²SCAN, a meta-GGA functional, with spin. DFT starts from a learned potential's guess (PET-MAD or PET-OMat) where that lies near the starting structure, and from the starting structure too where the guess goes far. A few collinear magnetic orders are tried wherever a moment survives, and the relaxation keeps the starting symmetry unless such an order lowers it. All this is at 0 K, for perfectly ordered crystals, without zero-point energy, spin–orbit coupling, a Hubbard U or long-range dispersion forces."}, "structure": {"cell": {"a": 9.327}, "sites": [["Ir", "8c", 0.25, 0.25, 0.25], ["Sb", "24g", 0, 0.1534, 0.3397]], "relaxed_in": "r²SCAN", "starting_structure": "a measured one from the Crystallography Open Database", "before_relaxation": {"space_group": "Im-3", "cell": {"a": 9.249}, "sites": [["Ir", "8c", 0.25, 0.25, 0.25], ["Sb", "24g", 0, 0.157, 0.343]]}}, "values": {"volume_Å3_per_atom": 25.35, "density_g_per_cm3": 9.13, "formation_energy_eV_per_atom": -0.403, "cohesive_energy_eV_per_atom": 4.09, "band_gap_eV": 0.36, "least_direct_gap_eV": 0.36, "formation_energy_with_spin_orbit_eV_per_atom": -0.391, "band_gap_with_spin_orbit_eV": 0.37, "magnetic_order": "none"}, "measured": ["Measured at an unlisted temperature: a = 9.249 Å (Kjekshus and Pedersen, Acta Crystallographica 14, 1065, 1961; COD 2310426). The relaxed volume is 2.5% larger. In the measured cell, the relaxed fractional coordinates put every atom within 0.05 Å of its measured place."], "notes_on_the_results": {"notes": ["Relaxed IrSb₃: space group Im-3, 16 atoms in the primitive cell, 25.35 Å³ per atom, 9.13 g/cm³", "Neighbours: Ir has 6 Sb at 2.64 Å [octahedron, angles 85 to 95°]. Sb has 2 Ir at 2.64 Å and 2 Sb at 2.86 and 2.99 Å.", "Formation energy: −0.403 eV per atom, from fcc Ir (space group Fm-3m) and rhombohedral Sb (space group R-3m).", "Magnetism: no moments survive from a start with parallel spins.", "Band gap (r²SCAN): 0.36 eV, direct, at Γ.", "Band gap in r²SCAN, with spin–orbit coupling: 0.37 eV, against 0.36 eV without it. With it the gap is direct, or nearly so. That change is small, as is the mean one in the direct gaps, so these bands are taken not to be inverted by it.", "In r²SCAN the coupling raises the formation energy by 0.012 eV per atom, to −0.391."]}, "run_times": {"this_calculation": ["r²SCAN single point, 6 runs (16 atoms): from 5 s (3×3×3 k-mesh, light settings) to 13 s (128 k-points) on 4 vCPUs (AMD EPYC), summing to 52 s.", "r²SCAN relaxation (16 atoms, 4×4×4 k-mesh, 5 steps): 4 s on 16 vCPUs (AMD EPYC).", "r²SCAN single point with band energies, 3 runs (16 atoms, 4×4×4 k-mesh): from 9 s to 16 s (both of those: bands at 2 k-points) on 4 vCPUs (AMD EPYC), summing to 41 s.", "r²SCAN+SOC single point with band energies, 2 runs (16 atoms, 3×3×3 k-mesh): 9 s (with a search for the band edges over many further k-points) and 13 s (bands at 8 k-points) on 16 vCPUs.", "Together these used 13 vCPU-minutes."]}}